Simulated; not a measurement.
{"title": "The residual resistivity of Pd2Si (Fe2P type) with Si on sites of Pd, 3.2 for each 100 of all its sites, which is 5% of its Pd sites", "composition, at.%": {"Si": 36.5, "Pd": 63.5}, "the perfect crystal": "Pd2Si (Fe2P type), P-62m (189)", "series": ["The residual resistivity of Pd2Si (Fe2P type) with Si on sites of Pd", "The residual resistivity of Pd2Si (Fe2P type) with defects, about 3 for each 100 of all the crystal's sites", "The residual resistivity of silicides with Si on sites of the other element, about 3 for each 100 of all the crystal's sites"], "method": "The Kubo–Greenwood formula, summed by our own script on the levels and velocities of plane-wave PAW DFT in VASP 6.6.1, in r²SCAN, PBEsol and LDA, all on structures that PBEsol relaxed at 400 eV on 2×2×2 k-points. Each method has one self-consistent run on each cell, on 8 other inequivalent k-points, at 400 eV, with a Gaussian smearing of 0.1 eV and the PBE PAW datasets Si and Pd. These cells have no spin, since PBEsol, begun with parallel moments, had kept none over 0.15 μB by the end of its relaxation, though its iterations can lose weak ones. A periodic cell conducts perfectly by itself, so each one's conductivity, as a mean over directions, was summed with an added scattering rate η of 0.1 to 0.5 eV (a Lorentzian's half width), and fitted to 1/(ρ + aη) + cη. The result is the cells' mean ρ, and the extrapolation is our own. The atoms are at rest, so it leaves out phonons, as well as grain boundaries, surfaces, spin–orbit coupling and localisation beyond the cell.", "structures found by": "Three supercells of different shapes each had 63 Si and 126 Pd sites. In each, 6 random Pd atoms were replaced by Si. Each cell was shaken and relaxed on the learned potential PET-MAD, and PBEsol then relaxed its atoms and its cell. The disorder is frozen in, and wasn't annealed. We didn't calculate whether the crystal would hold so much, or would hold it in this form, so a real film may instead have other defects, clusters or a second phase.", "our tests": "We compared about 680 of our results with about 3 defects for each 100 sites, in PBEsol, with the dilute limit by another method and program, which they needn't match exactly. In hosts with ample carriers, about 530 defects with no spin gave a median of 0.99 times that limit, with four fifths between 0.78 and 1.22 times, and all between 0.3 and 2.5. Another 70 weak scatterers, whose limit is under 5 µΩ·cm, gave 0.8 to 2.3 times, and 34 that were run with spin 0.2 to 1.9. In semimetals and other hosts with few carriers, 46 gave 0.1 to 3.3 times. That leaves out the cases that we call unresolved and ten whose guests lay in another place, and no larger amount was compared. The functionals share these errors, so their spread is no bound on them.", "lab check": "This method narrowly passed its lab check on crystals. r²SCAN (or PBEsol, for three with moments) was off by a factor of 1.32 on average, where our limit for passing is 1.35, against the measured residual resistivities of 21 crystals with 2 to 26% of vacancies or solutes. It gave 0.6 to 1.3 times the measured value, but 3.5 times for one nitride whose perfect crystal is unstable. It put in the right order all ten pairs that differ only in amount, and whose measured values differ by over 20%. None had interstitials or exchanged atoms, and none was of NiAl, TiN, Ru, Mo, Rh or Ir.", "doubts": ["Some of these results are doubtful; see the notes after them."], "results": {"r²SCAN": {"the residual resistivity, in µΩ·cm": 113, "the same from each cell alone, µΩ·cm": [129, 112, 97.8], "the same from η of 0.2 to 0.6 eV, µΩ·cm": 127, "the same for the perfect crystal, which should give zero, µΩ·cm": 3.5, "states at the Fermi level, per eV and atom": 0.18, "the perfect crystal's states there": 0.18}, "PBEsol": {"the residual resistivity, in µΩ·cm": 115, "the same from each cell alone, µΩ·cm": [133, 114, 96.8], "the same from η of 0.2 to 0.6 eV, µΩ·cm": 129, "the same for the perfect crystal, which should give zero, µΩ·cm": 4.0, "states at the Fermi level, per eV and atom": 0.19, "the perfect crystal's states there": 0.19}, "LDA": {"the residual resistivity, in µΩ·cm": 114, "the same from each cell alone, µΩ·cm": [134, 114, 95.0], "the same from η of 0.2 to 0.6 eV, µΩ·cm": 128, "the same for the perfect crystal, which should give zero, µΩ·cm": 4.0, "states at the Fermi level, per eV and atom": 0.19, "the perfect crystal's states there": 0.19}}, "the methods' range, as % of their mean": 2, "the resistivity over the number of defects for each 100 of all the sites, µΩ·cm": {"r²SCAN": 36, "PBEsol": 36, "LDA": 36}, "each element's rough share of the states at the Fermi level within the atoms' spheres, in r²SCAN, %": {"Si": 19, "Pd": 80}, "the relaxed cells, in PBEsol": {"density, g/cm³": 9.29, "the perfect crystal's density, g/cm³": 9.61, "swelling over the perfect crystal with as many sites, % by volume (unsure by 0.5 points or more)": 0.2, "the largest principal strain of any cell against the perfect crystal, at equal volumes, % (unsure by up to 2 points)": 4.9, "rms move of the atoms from their sites, Å": 0.15, "shortest and typical distance from an atom of the first element to the nearest of the second, Å": {"Si–Si": [2.35, 3.2], "Si–Pd": [2.32, 2.4], "Pd–Pd": [2.72, 2.79]}}, "the first cell": {"vectors, Å": [[0.016, -11.419, 6.658], [-9.901, 5.713, 6.642], [-9.891, -5.685, -9.972]], "atoms, Å": [["Si", -13.18, -7.62, -0.02], ["Si", -9.89, -9.47, 0.05], ["Si", -13.24, -11.38, 1.68], ["Si", -13.36, -7.8, 3.41], ["Si", -9.91, -9.47, 3.38], ["Si", -13.2, 0.03, -1.45], ["Si", -16.51, -2.04, -0.07], ["Si", -13.19, -3.82, 0.01], ["Si", -16.46, -5.81, 1.68], ["Si", -6.52, -7.8, -3.33], ["Si", -13.32, -3.7, 3.27], ["Si", -6.78, -11.42, -1.64], ["Si", -11.77, -5.76, 3.3], ["Si", -6.59, -7.66, 0.05], ["Si", -13.18, -3.8, 6.72], ["Si", -6.61, -11.33, 1.67], ["Si", -6.58, -7.58, 3.35], ["Si", -3.28, -9.52, 3.27], ["Si", -6.53, -11.28, 5.0], ["Si", -9.9, -13.33, 0.16], ["Si", -6.63, -15.09, -0.05], ["Si", -10.21, -5.75, -4.8], ["Si", -7.44, -5.73, -4.98], ["Si", -9.9, -1.87, -3.34], ["Si", -6.5, -3.6, -3.33], ["Si", -10.11, -5.73, -1.83], ["Si", -7.36, -5.71, -1.66], ["Si", -9.84, -1.95, -0.02], ["Si", -6.58, -3.73, 0.0], ["Si", -9.77, -5.69, 1.68], ["Si", -9.86, -1.9, 3.28], ["Si", -6.54, -3.81, 3.34], ["Si", -9.82, -5.7, 5.15], ["Si", -9.94, -1.62, 6.47], ["Si", -6.32, -3.75, 6.61], ["Si", -9.7, -5.43, 8.18], ["Si", -8.82, -3.88, 6.41], ["Si", -9.9, -1.93, 10.04], ["Si", -16.47, -9.5, 0.04], ["Si", -9.9, -5.76, 11.61], ["Si", -13.33, -7.57, 6.63], ["Si", -9.75, -9.66, 6.58], ["Si", -13.18, 0.03, 1.64], ["Si", -11.08, -7.83, 8.31], ["Si", -3.34, -13.21, 3.41], ["Si", -9.74, 1.87, 3.36], ["Si", -13.2, 0.09, 4.83], ["Si", -3.25, -1.9, 0.02], ["Si", -9.93, 1.95, 6.64], ["Si", -3.33, -5.73, 1.58], ["Si", -3.27, -1.97, 3.23], ["Si", -9.9, -9.53, -6.59], ["Si", -3.25, -5.8, 4.94], ["Si", -13.25, -7.77, -3.34], ["Si", -9.88, -9.53, -3.36], ["Si", -13.09, -11.42, -1.6], ["Si", -6.54, -7.62, 6.72], ["Si", -3.22, -9.52, 6.74], ["Si", -6.53, -0.09, 1.65], ["Si", -6.59, -7.59, 9.85], ["Si", -13.17, -3.77, -6.77], ["Si", -6.52, 0.14, 4.98], ["Si", -16.52, -1.81, -3.26], ["Si", -13.4, -3.52, -3.27], ["Si", -16.57, -5.71, -1.67], ["Si", -12.07, -5.63, -3.27], ["Si", -9.89, -13.36, -3.39], ["Si", -16.53, -9.56, 3.34], ["Si", -9.85, -5.68, -8.25], ["Pd", -8.4, -11.39, 0.09], ["Pd", -15.59, -7.23, -0.06], ["Pd", -12.26, -9.82, 0.08], ["Pd", -10.62, -11.37, 1.73], ["Pd", -14.53, -9.2, 1.68], ["Pd", -11.25, -7.77, 1.84], ["Pd", -8.37, -11.34, 3.39], ["Pd", -15.67, -7.3, 3.5], ["Pd", -12.32, -9.92, 3.4], ["Pd", -10.64, 0.01, -1.56], ["Pd", -14.46, -9.28, 5.18], ["Pd", -11.31, -7.74, 4.87], ["Pd", -11.68, -5.71, -0.01], ["Pd", -8.97, -7.14, -6.46], ["Pd", -15.56, -4.28, 0.03], ["Pd", -13.8, -5.86, 1.79], ["Pd", -7.83, -9.21, -4.99], ["Pd", -14.49, -2.27, 1.66], ["Pd", -8.86, -7.18, -3.37], ["Pd", -15.61, -4.32, 3.35], ["Pd", -13.71, -5.72, 4.92], ["Pd", -7.96, -9.2, -1.68], ["Pd", -14.52, -2.19, 4.89], ["Pd", -11.64, -5.83, 6.83], ["Pd", -8.99, -7.15, -0.1], ["Pd", -5.69, -9.9, -0.1], ["Pd", -4.04, -11.37, 1.65], ["Pd", -7.9, -9.11, 1.65], ["Pd", -4.58, -7.9, 1.56], ["Pd", -11.58, -5.74, 9.77], ["Pd", -8.98, -7.21, 3.4], ["Pd", -5.7, -9.8, 3.29], ["Pd", -3.9, -11.26, 4.96], ["Pd", -7.79, -9.12, 5.07], ["Pd", -4.51, -7.98, 4.99], ["Pd", -15.2, 0.01, 0.23], ["Pd", -12.28, -12.95, 0.11], ["Pd", -9.0, -4.25, -6.39], ["Pd", -11.32, -3.55, -4.8], ["Pd", -7.85, -13.6, 1.75], ["Pd", -5.27, -5.68, -3.45], ["Pd", -12.35, -1.42, -3.26], ["Pd", -8.85, -4.29, -3.37], ["Pd", -11.18, -3.5, -1.79], ["Pd", -7.9, -2.26, -1.73], ["Pd", -5.16, -5.67, -0.15], ["Pd", -12.23, -1.63, 0.1], ["Pd", -9.0, -4.25, -0.12], ["Pd", -7.31, -5.69, 1.68], ["Pd", -11.21, -3.68, 1.83], ["Pd", -7.82, -2.31, 1.65], ["Pd", -5.06, -5.73, 3.33], ["Pd", -12.26, -1.52, 3.29], ["Pd", -8.95, -4.14, 3.44], ["Pd", -7.3, -5.75, 5.14], ["Pd", -11.43, -3.79, 4.87], ["Pd", -7.86, -2.19, 5.04], ["Pd", -4.96, -5.74, 6.66], ["Pd", -12.32, -1.52, 6.48], ["Pd", -7.31, -5.49, 8.15], ["Pd", -10.87, -3.34, 8.06], ["Pd", -7.96, -2.29, 8.19], ["Pd", -14.96, -11.37, -0.05], ["Pd", -2.39, -7.31, 3.2], ["Pd", -8.98, -4.16, 10.04], ["Pd", -17.19, -11.51, 1.63], ["Pd", -1.36, -9.27, 4.94], ["Pd", -17.69, -7.97, 1.68], ["Pd", -8.27, -0.09, -0.02], ["Pd", -5.77, -12.86, -0.05], ["Pd", -12.15, -9.68, 6.82], ["Pd", -10.52, -0.05, 1.64], ["Pd", -14.52, 2.34, 1.65], ["Pd", -8.28, -0.05, 3.34], ["Pd", -5.68, -12.79, 3.38], ["Pd", -12.17, 1.75, 3.07], ["Pd", -10.65, 0.15, 4.88], ["Pd", -4.49, -3.48, -1.8], ["Pd", -11.17, 3.51, 4.96], ["Pd", -8.35, 0.13, 6.56], ["Pd", -5.65, -1.52, -0.13], ["Pd", -2.44, -4.16, -0.02], ["Pd", -10.6, 0.01, 8.25], ["Pd", -4.63, -3.5, 1.64], ["Pd", -1.19, -2.27, 1.72], ["Pd", -18.26, -5.77, 0.02], ["Pd", -5.65, -1.52, 3.42], ["Pd", -2.42, -4.24, 3.26], ["Pd", -10.63, -11.46, -5.05], ["Pd", -4.51, -3.5, 4.95], ["Pd", -11.23, -7.96, -4.95], ["Pd", -8.41, -11.45, -3.38], ["Pd", -15.56, -7.14, -3.35], ["Pd", -12.26, -9.97, -3.34], ["Pd", -10.59, -11.42, -1.6], ["Pd", -14.39, -9.16, -1.65], ["Pd", -11.14, -7.96, -1.75], ["Pd", -1.73, -0.01, 0.07], ["Pd", -9.11, -7.34, 6.77], ["Pd", -5.63, -9.87, 6.72], ["Pd", -4.01, -0.09, 1.65], ["Pd", -7.88, -9.26, 8.3], ["Pd", -4.5, -7.92, 8.34], ["Pd", -11.71, -5.71, -6.66], ["Pd", -9.06, -7.21, 9.78], ["Pd", -5.67, 1.55, 3.23], ["Pd", -13.86, -5.42, -4.92], ["Pd", -7.8, 2.37, 4.88], ["Pd", -14.61, -2.14, -4.98], ["Pd", -18.9, -1.51, -3.3], ["Pd", -15.7, -4.07, -3.2], ["Pd", -13.87, -5.67, -1.69], ["Pd", -17.9, -3.47, -1.55], ["Pd", -14.5, -2.13, -1.5], ["Pd", -14.95, -11.38, 3.42], ["Pd", -12.25, -12.96, -3.3], ["Pd", -18.91, -9.91, 3.27], ["Pd", -17.26, 0.07, -1.62], ["Pd", -11.04, -14.84, -1.57], ["Pd", -8.09, -13.64, -1.58]]}, "notes_on_the_results": {"doubts": ["In our other runs, in r²SCAN, this crystal distorted easily beside a defect, so part of the value may come from the host's own distortion.", "A cell changed its shape by 5%, which a film's surroundings might not allow."]}, "run_times": ["relaxations with the learned potential PET-MAD, and not DFT, 4 runs (189 atoms): 47 to 996 s each on 4 vCPUs (AMD EPYC).", "PBEsol test for moments, in VASP, 4 runs (189 atoms): 1,023 to 1,687 s each on 32 vCPUs (AMD EPYC).", "PBEsol relaxation, in VASP, 8 runs (189 atoms): 607 to 3,730 s each on 32 vCPUs (AMD EPYC, Intel Xeon).", "r²SCAN single point with optical matrix elements, in VASP, 6 runs (189 atoms): 1,418 to 2,352 s each on 32 vCPUs (AMD EPYC, Intel Xeon).", "PBEsol single point with optical matrix elements, in VASP, 6 runs (189 atoms): 1,007 to 1,928 s each on 32 vCPUs (AMD EPYC, Intel Xeon).", "LDA single point with optical matrix elements, in VASP, 6 runs (189 atoms): 772 to 1,970 s each on 32 vCPUs (AMD EPYC, Intel Xeon)."]}